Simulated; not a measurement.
{"formula": "SnV3Br8", "space_group": "R-3m", "property": "electric field gradients and quadrupole couplings", "method": {"name": "r²SCAN+U+rVV10 (U = 1 eV on V)", "program": "dft", "known_error": "In our tests on 74 crystals, none a known magnet or with a U, 83 quadrupole couplings lay typically 10% from the measured ones, but small ones can be far off, and in four salts with nearly degenerate d orbitals Fe's Mössbauer splittings were mostly 1.6 to 3 times too large."}, "notes": ["The gradients are for atoms at rest. Vzz is the tensor's principal value of largest size. A coupling is the size of eQVzz/h, for the isotope's tabulated quadrupole moment Q (Stone, IAEA, INDC(NDS)-0833, 2021). A site's number counts its element's sites in the structure's order.", "Spin–orbit coupling is left out, which can move the gradients at and beside Sn. In our tests it moved some heavy elements' by next to nothing, and Bi's in Bi₂Se₃ by over half.", "The gradients are those of the magnetic state, whose order, uneven filling of the orbitals or slight distortion can give a site a gradient or an asymmetry that the structure's symmetry forbids. Where it makes a site's atoms differ, the largest is given. An NQR line leaves out the hyperfine field of that order, which would split it.", "The remaining notes are on the crystal's structure and ground state.", "In our tests on five chlorides and bromides, the gap in r²SCAN with a U was up to 1.5 eV too narrow.", "r²SCAN+U+rVV10 can choose the wrong magnetic order, or give one to a crystal that really has none."], "caution": "The crystal's structure or ground state is in some doubt; see the notes after the results.", "structure": {"cell": {"a": 7.895, "c": 18.718}, "sites": [["Sn", "3a", 0, 0, 0], ["V", "9e", 0.5, 0, 0], ["Br", "6c", 0, 0, 0.2559], ["Br", "18h", 0.1522, 0.8478, 0.5847]], "relaxed_in": "r²SCAN+U+rVV10 (U = 1 eV on V)", "starting_structure": "a calculated one from the Alexandria database"}, "values": {"sites": {"Sn": {"Vzz_1e21_V_per_m2": 2.53, "asymmetry": 0.0}, "V": {"Vzz_1e21_V_per_m2": 0.83, "asymmetry": 0.56, "isotope": "51V", "quadrupole_coupling_size_MHz": 1.05, "highest_NQR_line_MHz": 0.217}, "Br1": {"Vzz_1e21_V_per_m2": -7.29, "asymmetry": 0.0, "Vzz_axis": "along c", "isotope": "79Br", "quadrupole_coupling_size_MHz": 54.4, "highest_NQR_line_MHz": 27.2}, "Br2": {"Vzz_1e21_V_per_m2": 4.94, "asymmetry": 0.13, "Vzz_axis": "at right angles to c", "isotope": "79Br", "quadrupole_coupling_size_MHz": 36.9, "highest_NQR_line_MHz": 18.5}}}, "ground_state": {"method": "r²SCAN+U+rVV10", "program": "dft", "energy_above_hull_meV_per_atom": 47, "magnetic_order": "antiferromagnetic", "kind_of_order_is_decided_in_this_method": false}, "notes_on_the_results": {"notes": ["By Löwdin's projections, Br1's p orbital along the axis of Vzz holds 1.86 electrons, and the two across it 1.81 each on average; Br2's p orbital along the axis of Vzz holds 1.80 electrons, and the two across it 1.81 each on average. These counts move charge from anions to cations, so they compare only between sites with like neighbours, and to about 0.03 electron. In our tests an imbalance of under 0.2 electron followed the gradient poorly.", "The remaining notes are on the crystal's structure and ground state.", "The crystal's relaxation began in space group C2/m with 12 atoms in the primitive cell, and ended within 0.03 Å of the higher symmetry of space group R-3m.", "The magnetic order is undecided, since the lowest states are too close to rank with confidence.", "The gap depends on the order: in r²SCAN+U+rVV10 and on the same k-points, another state, with a net moment of 9.0 μB per formula unit, has a gap that is 0.37 eV narrower."]}, "run_times": {"this_property": ["r²SCAN+U+rVV10 single point with electric field gradients (24 atoms, 64 k-points, spin-polarised): 62 s on 16 vCPUs (Intel Xeon).", "r²SCAN+U+rVV10 single point (24 atoms, 64 k-points, spin-polarised): 87 s on 16 vCPUs (Intel Xeon).", "Together these used 40 vCPU-minutes."]}}